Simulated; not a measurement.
{"formula": "V6NS2", "space_group": "C2/m", "property": "electric field gradients and quadrupole couplings", "method": {"name": "r²SCAN", "program": "dft", "known_error": "In our tests on 74 crystals, none a known magnet or with a U, 83 quadrupole couplings lay typically 10% from the measured ones, but small ones can be far off, and in four salts with nearly degenerate d orbitals Fe's Mössbauer splittings were mostly 1.6 to 3 times too large."}, "notes": ["The gradients are for atoms at rest. Vzz is the tensor's principal value of largest size. A coupling is the size of eQVzz/h, for the isotope's tabulated quadrupole moment Q (Stone, IAEA, INDC(NDS)-0833, 2021). A site's number counts its element's sites in the structure's order.", "The gradients are those of the magnetic state, whose order, uneven filling of the orbitals or slight distortion can give a site a gradient or an asymmetry that the structure's symmetry forbids. Where it makes a site's atoms differ, the largest is given. An NQR line leaves out the hyperfine field of that order, which would split it."], "caution": "Some of these results are doubtful; see the notes after them.", "structure": {"cell": {"a": 9.735, "b": 3.127, "c": 7, "beta": 91}, "sites": [["V", "4i", 0.0449, 0, 0.7156], ["V", "4i", 0.3535, 0, 0.567], ["V", "4i", 0.3776, 0, 0.9496], ["N", "2a", 0, 0, 0], ["S", "4i", 0.2643, 0, 0.2437]], "relaxed_in": "r²SCAN", "starting_structure": "a calculated one from the Alexandria database"}, "values": {"sites": {"V1": {"Vzz_1e21_V_per_m2": -4.21, "asymmetry": 0.59, "Vzz_axis": "along c", "isotope": "51V", "quadrupole_coupling_size_MHz": 5.29, "highest_NQR_line_MHz": 1.09}, "V2": {"Vzz_1e21_V_per_m2": -1.59, "asymmetry": 0.59, "Vzz_axis": "at 90° to its shortest bond (to S)", "isotope": "51V", "quadrupole_coupling_size_MHz": 1.99, "highest_NQR_line_MHz": 0.412}, "V3": {"Vzz_1e21_V_per_m2": -0.32, "asymmetry": 0.78, "Vzz_axis": "at 52° to its shortest bond (to N)", "isotope": "51V", "quadrupole_coupling_size_MHz": 0.406, "highest_NQR_line_MHz": 0.081}, "N": {"Vzz_1e21_V_per_m2": 0.99, "asymmetry": 0.43, "isotope": "14N", "quadrupole_coupling_size_MHz": 0.488, "highest_NQR_line_MHz": 0.419}, "S": {"Vzz_1e21_V_per_m2": -2.04, "asymmetry": 0.69, "isotope": "33S", "quadrupole_coupling_size_MHz": 3.42, "highest_NQR_line_MHz": 1.84}}}, "ground_state": {"method": "r²SCAN", "program": "dft", "energy_above_hull_meV_per_atom": 147, "magnetic_order": "antiferromagnetic", "kind_of_order_is_decided_in_this_method": false}, "notes_on_the_results": {"notes": ["By Löwdin's projections, V1's d orbitals hold 3.99 electrons, and dxy + dx²−y² − (dxz + dyz)/2 − dz² is 0.00, with z along the axis of Vzz; V2's d orbitals hold 4.12 electrons, and dxy + dx²−y² − (dxz + dyz)/2 − dz² is −0.09, with z along the axis of Vzz; V3's d orbitals hold 4.04 electrons, and dxy + dx²−y² − (dxz + dyz)/2 − dz² is −0.06, with z along the axis of Vzz. These counts move charge from anions to cations, so they compare only between sites with like neighbours, and to about 0.03 electron. A positive imbalance makes Vzz more positive, but uneven p orbitals, which aren't counted, often outweigh it.", "At N and S, a coarser mesh of k-points may change the gradient by up to a quarter, or by 0.04 × 10²¹ V/m² where it is small.", "The remaining notes are on the crystal's structure and ground state.", "The magnetic order is undecided, since the lowest states are too close to rank with confidence. DFT often gives a metal weak moments that the real one lacks, so this one's may not be real."]}, "run_times": {"this_property": ["r²SCAN single point with electric field gradients, 2 runs (9 atoms, spin-polarised): 5.8 min (3,888 k-points) and 6.2 min (1,764 k-points) on 16 vCPUs.", "r²SCAN single point (9 atoms, 864 k-points, spin-polarised): 2.6 min on 16 vCPUs (AMD EPYC).", "Together these used 3.9 vCPU-hours."]}}